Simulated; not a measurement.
{"formula": "C20H34N2NiO4P2S4", "space_group": "P-1", "property": "band gap", "method": {"name": "HSE06, without phonons or spin–orbit coupling", "program": "dft", "known_error": "In our tests on 44 magnetic insulators of 3d metals, HSE06 missed the measured gap, mostly an edge of absorption, by 0.7 eV on average, and was usually too wide."}, "notes": ["The least direct gap is taken within one spin.", "Excitations within a partly filled d shell can absorb light far below this gap.", "Coordinates of k are in the reciprocal axes of the conventional cell.", "The remaining notes are on the crystal's structure and ground state.", "r²SCAN+rVV10 can choose the wrong magnetic order, or give one to a crystal that really has none."], "caution": "The crystal's structure or ground state is in some doubt; see the notes after the results.", "structure": {"cell": {"a": 8.26, "b": 9.006, "c": 9.567, "alpha": 85.92, "beta": 83.73, "gamma": 71.14}, "sites": [["N", "2i", 0.0719, 0.145, 0.1238], ["H", "2i", 0.0677, 0.4889, 0.7565], ["H", "2i", 0.1357, 0.6621, 0.9172], ["H", "2i", 0.1041, 0.5422, 0.4205], ["H", "2i", 0.1063, 0.8915, 0.6264], ["H", "2i", 0.1585, 0.9496, 0.4512], ["H", "2i", 0.3212, 0.457, 0.3585], ["H", "2i", 0.2207, 0.3272, 0.9173], ["H", "2i", 0.2879, 0.9673, 0.177], ["H", "2i", 0.3109, 0.6653, 0.4944], ["H", "2i", 0.2355, 0.3684, 0.5049], ["H", "2i", 0.3735, 0.123, 0.3404], ["H", "2i", 0.405, 0.7108, 0.6371], ["H", "2i", 0.4606, 0.7701, 0.462], ["H", "2i", 0.413, 0.1743, 0.95], ["H", "2i", 0.3932, 0.4626, 0.7522], ["H", "2i", 0.4154, 0.6878, 0.2085], ["H", "2i", 0.459, 0.437, 0.9248], ["Ni", "1a", 0, 0, 0], ["C", "2i", 0.0242, 0.7051, 0.8578], ["C", "2i", 0.0138, 0.3905, 0.2321], ["C", "2i", 0.1585, 0.3318, 0.3069], ["C", "2i", 0.2107, 0.9049, 0.5512], ["C", "2i", 0.212, 0.0884, 0.1946], ["C", "2i", 0.2057, 0.4308, 0.4039], ["C", "2i", 0.2595, 0.1763, 0.2855], ["C", "2i", 0.3565, 0.7533, 0.5352], ["C", "2i", 0.3512, 0.2649, 0.8731], ["C", "2i", 0.4532, 0.3755, 0.8322], ["P", "2i", 0.2253, 0.076, 0.7566], ["O", "2i", 0.2734, 0.0251, 0.5976], ["O", "2i", 0.3409, 0.1892, 0.7472], ["S", "2i", 0.0233, 0.8076, 0.2017], ["S", "2i", 0.2999, 0.8967, 0.8943]], "relaxed_in": "r²SCAN+rVV10", "starting_structure": "a measured one from the Crystallography Open Database"}, "values": {"band_gap_eV": 3.56, "gap_type": "between opposite spins", "valence_top_at": "zone-boundary point k = (0.5, 0.5, 0.5)", "conduction_bottom_at": "zone-boundary point k = (0, 0, 0.5)", "least_direct_gap_eV": 3.68, "least_direct_gap_at": "zone-boundary point k = (0.5, 0.5, 0.5)"}, "ground_state": {"method": "r²SCAN+rVV10", "program": "dft", "energy_above_hull_meV_per_atom": 137, "band_gap_eV": 2.07, "magnetic_order": "ferromagnetic", "kind_of_order_is_decided_in_this_method": false}, "notes_on_the_results": {"notes": ["The valence top is in the majority spin, and the conduction bottom in the other.", "The remaining notes are on the crystal's structure and ground state.", "Its volume ends 9% smaller than in the measured structure from which it began. The calculation leaves out thermal and zero-point expansion.", "The magnetic order is undecided, since the lowest states are too close to rank with confidence. The spins lie 8.3 Å or more apart and hardly couple, so they would be paramagnetic at all but the lowest temperatures.", "The gap depends on the order: in r²SCAN+rVV10 and on the same k-points, another state, with opposed spins and no net moment, has a gap that is 0.08 eV wider."]}, "run_times": {"this_property": ["HSE06 single point with band energies (67 atoms, 12 k-points, bands at 6 k-points, spin-polarised): 81 s on 32 vCPUs (Intel Xeon)."]}}